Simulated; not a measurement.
{"formula": "C11H16Cl2CuN4", "space_group": "P-1", "property": "orbital make-up of the electronic states", "method": {"name": "r²SCAN+rVV10, with Löwdin's projections of the states", "program": "our DFT code", "known_error": "In our tests on 61 crystals, our DFT code and VASP agreed within 0.05 eV on a centre and 1 point on a share nine times in ten, but another choice of orbitals often changes a share by 10 to 60% of itself, and typically moves a centre by 0.1 eV, or by 0.3 for an early metal's d and 0.7 for a metal's p."}, "notes": ["Our DFT code projects the states on free atoms' orbitals, made orthogonal by Löwdin's method, and our own script averages over energy, so counts and shares are approximate.", "A shell's centre is the mean energy of the middle 80% of its filled states, over all its element's atoms, and its marks are the means around their 10% and 90% points. Its count includes its share of the bonds, so a formally empty shell has one too.", "What a shell has below the lowest energy that is counted, as in the 2s bands of N, O and F, is left out, so its count can be short.", "Energies are from the valence-band top, and states are counted down to −12 eV. A shell may have gaps between its marks, so its centre is a mean and needn't be a level. Weight in a distant band can pull a mark far out, and the centre too.", "The shares of the highest filled and the lowest empty state are means over any states that are degenerate with them. Those within 0.3 eV can differ, since a flatter band nearby can outweigh that state.", "The rest of the states lies in shells that aren't named, such as most elements' outer s, or in no orbital, as between the atoms. Most metals' empty p shells aren't projected on, so their neighbours' counts and shares take in part of that weight.", "The remaining notes are on the crystal's structure and ground state.", "r²SCAN binds monovalent Cu in halides too weakly against divalent Cu and the metal, by 0.3 to 0.5 eV for each Cu atom in our tests against measurement. So it makes the real CuCl, CuBr and CuI unstable, and halides with less Cu too stable.", "Without a U, the gap in r²SCAN+rVV10 of a compound with moments on an open d shell can be several times too narrow.", "r²SCAN+rVV10 can choose the wrong magnetic order, or give one to a crystal that really has none."], "caution": "The crystal's structure or ground state is in some doubt; see the notes after the results.", "values": {"filled_shells": {"N 2p": {"electrons_per_atom": 3.3, "centre_eV": -5.16, "lower_mark_eV": -9.4, "upper_mark_eV": -0.6}, "H 1s": {"electrons_per_atom": 0.6, "centre_eV": -4.96, "lower_mark_eV": -8.4, "upper_mark_eV": -2.7}, "Cu 3d": {"electrons_per_atom": 9.3, "centre_eV": -2.16, "lower_mark_eV": -4.0, "upper_mark_eV": -0.6}, "C 2p": {"electrons_per_atom": 2.8, "centre_eV": -4.65, "lower_mark_eV": -8.1, "upper_mark_eV": -1.0}, "Cl 3p": {"electrons_per_atom": 5.6, "centre_eV": -1.89, "lower_mark_eV": -3.6, "upper_mark_eV": -0.5}}, "shares_within_0.3_eV_of_the_valence_band_top_percent": {"C 2p": 34, "Cl 3p": 22, "N 2p": 20, "Cu 3d": 18, "H 1s": 2, "the rest": 4}, "shares_within_0.3_eV_of_the_conduction_band_bottom_percent": {"Cu 3d": 55, "Cl 3p": 21, "N 2p": 12, "C 2p": 3, "H 1s": 1, "the rest": 9}, "shares_of_the_highest_filled_state_percent": {"Cl 3p": 34, "Cu 3d": 24, "N 2p": 19, "C 2p": 15, "H 1s": 1, "the rest": 7}, "shares_of_the_lowest_empty_state_percent": {"Cu 3d": 55, "Cl 3p": 21, "N 2p": 12, "C 2p": 3, "H 1s": 1, "the rest": 9}}, "structure": {"cell": {"a": 8.645, "b": 8.741, "c": 9.554, "alpha": 80.71, "beta": 63.15, "gamma": 86.55}, "sites": [["N", "2i", 0.0609, 0.1352, 0.1824], ["N", "2i", 0.2248, 0.1422, 0.1615], ["N", "2i", 0.2397, 0.7163, 0.6392], ["N", "2i", 0.4008, 0.7137, 0.628], ["H", "2i", -0.004, 0.4108, 0.7017], ["H", "2i", 0.0381, 0.3924, 0.3576], ["H", "2i", 0.0681, 0.823, 0.0979], ["H", "2i", 0.0946, 0.4615, 0.156], ["H", "2i", 0.1605, 0.6908, 0.9606], ["H", "2i", 0.1895, 0.8925, 0.8934], ["H", "2i", 0.2159, 0.2528, 0.7139], ["H", "2i", 0.2559, 0.0971, 0.2512], ["H", "2i", 0.2861, 0.3742, 0.4212], ["H", "2i", 0.3385, 0.5745, 0.3571], ["H", "2i", 0.3856, 0.4474, 0.2173], ["H", "2i", 0.4271, 0.2562, 0.6925], ["H", "2i", 0.4017, 0.8095, 0.1614], ["H", "2i", 0.4388, 0.6723, 0.033], ["H", "2i", 0.4392, 0.8716, 0.9628], ["H", "2i", 0.4725, 0.8138, 0.5924], ["Cu", "2i", 0.1313, 0.9169, 0.6031], ["C", "2i", 0.0006, 0.5294, 0.7218], ["C", "2i", 0.0634, 0.1919, 0.0425], ["C", "2i", 0.0971, 0.8031, 0.9786], ["C", "2i", 0.1773, 0.5706, 0.6943], ["C", "2i", 0.2342, 0.236, 0.9302], ["C", "2i", 0.2971, 0.3004, 0.758], ["C", "2i", 0.3035, 0.4738, 0.716], ["C", "2i", 0.3343, 0.2006, 0.0114], ["C", "2i", 0.3823, 0.4581, 0.3312], ["C", "2i", 0.4448, 0.5711, 0.6731], ["C", "2i", 0.4764, 0.7874, 0.0394], ["Cl", "2i", 0.01, 0.1571, 0.5775], ["Cl", "2i", 0.3873, 0.9965, 0.3867]], "relaxed_in": "r²SCAN+rVV10", "starting_structure": "a measured one from the Crystallography Open Database"}, "ground_state": {"method": "r²SCAN+rVV10", "program": "our DFT code", "energy_above_hull_meV_per_atom": 184, "magnetic_order": "antiferromagnetic", "kind_of_order_is_decided_in_this_method": false}, "notes_on_the_results": {"notes": ["The remaining notes are on the crystal's structure and ground state.", "The magnetic order is undecided, since the lowest states are too close to rank with confidence.", "The gap depends on the order: in r²SCAN+rVV10 and on the same k-points, another state, with a net moment of 1.0 μB per formula unit, has a gap that is 0.10 eV narrower."]}, "run_times": {"this_property": ["Our DFT code, r²SCAN+rVV10 single point with density of states (68 atoms, 36 k-points, 392-point k-mesh for the density of states, spin-polarised): 13 min on 16 vCPUs (AMD EPYC)."]}}